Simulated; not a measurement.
{"formula": "Y3Mg2Ag3", "space_group": "Immm", "property": "orbital make-up of the electronic states", "method": {"name": "r²SCAN, with Löwdin's projections of the states", "program": "our DFT code", "known_error": "In our tests on 61 crystals, our DFT code and VASP agreed within 0.05 eV on a centre and 1 point on a share nine times in ten, but another choice of orbitals often changes a share by 10 to 60% of itself, and typically moves a centre by 0.1 eV, or by 0.3 for an early metal's d and 0.7 for a metal's p."}, "notes": ["Our DFT code projects the states on free atoms' orbitals, made orthogonal by Löwdin's method, and our own script averages over energy, so counts and shares are approximate.", "A shell's centre is the mean energy of the middle 80% of its filled states, over all its element's atoms, and its marks are the means around their 10% and 90% points. Its count includes its share of the bonds, so a formally empty shell has one too.", "Energies are from the Fermi level, and states are counted down to −12 eV, or −17 for Y 4d. A shell may have gaps between its marks, so its centre is a mean and needn't be a level. Weight in a distant band can pull a mark far out, and the centre too.", "Densities of states are of both spins, and are converged to about 5%, except beside narrow peaks and in dips. Those at the Fermi level are averaged over about 0.1 eV, so beside a steep edge they take in its tail.", "The rest of the states lies in shells that aren't named, such as most elements' outer s, or in no orbital, as between the atoms. Most metals' empty p shells aren't projected on, so their neighbours' counts and shares take in part of that weight.", "The d shell of Y is wide enough to take in part of the neighbours' states, so its weight in the filled states and at the Fermi level can be too high."], "structure": {"cell": {"a": 3.564, "b": 5.166, "c": 20.571}, "sites": [["Y", "2a", 0, 0, 0], ["Y", "4j", 0.5, 0, 0.3773], ["Mg", "4i", 0, 0, 0.2347], ["Ag", "2c", 0.5, 0.5, 0], ["Ag", "4j", 0.5, 0, 0.1266]], "relaxed_in": "r²SCAN", "starting_structure": "a calculated one from the Alexandria database"}, "values": {"filled_shells": {"Y 4d": {"electrons_per_atom": 2.2, "centre_eV": -1.81, "lower_mark_eV": -5.1, "upper_mark_eV": -0.2}, "Ag 4d": {"electrons_per_atom": 9.8, "centre_eV": -5.27, "lower_mark_eV": -5.6, "upper_mark_eV": -4.8}}, "states_at_the_fermi_level_per_eV_per_atom": 0.52, "mean_states_per_eV_per_atom_in_ranges_from_the_fermi_level": {"−1.5 to 0 eV": 0.54, "−0.3 to 0 eV": 0.59, "0 to 0.3 eV": 0.64, "0 to 1.5 eV": 0.82}, "shares_at_the_fermi_level_percent": {"Y 4d": 61, "Ag 4d": 4, "the rest": 35}, "states_at_the_fermi_level_per_eV_per_atom_of_its_element": {"Y 4d": 0.84, "Ag 4d": 0.052}}, "ground_state": {"method": "r²SCAN", "program": "our DFT code", "energy_above_hull_meV_per_atom": 70, "magnetic_order": "none"}, "notes_on_the_results": {"notes": ["Within 1.5 eV of the Fermi level the density of states, per eV and atom and averaged over about 0.1 eV, is highest (1.28) at +0.55 eV. It stays above half of that from +0.12 to +1.43 eV. Within 1.5 eV of the Fermi level it is lowest (0.35) at the lower end of that range."]}, "run_times": {"this_property": ["Our DFT code, r²SCAN single point with density of states (8 atoms, 10×10×10 k-mesh, 19×19×19 k-mesh for the density of states): 64 s on 16 vCPUs (Intel Xeon)."]}}